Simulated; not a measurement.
{"formula": "Cs2TlYbF6", "space_group": "Fm-3m", "property": "orbital make-up of the electronic states", "method": {"name": "r²SCAN, with Löwdin's projections of the states", "program": "our DFT code", "known_error": "In our tests on 61 crystals, our DFT code and VASP agreed within 0.05 eV on a centre and 1 point on a share nine times in ten, but another choice of orbitals often changes a share by 10 to 60% of itself, and typically moves a centre by 0.1 eV, or by 0.3 for an early metal's d and 0.7 for a metal's p."}, "notes": ["Our DFT code projects the states on free atoms' orbitals, made orthogonal by Löwdin's method, and our own script averages over energy, so counts and shares are approximate.", "A shell's centre is the mean energy of the middle 80% of its filled states, over all its element's atoms, and its marks are the means around their 10% and 90% points. Its count includes its share of the bonds, so a formally empty shell has one too.", "What a shell has below the lowest energy that is counted, as in the 2s bands of N, O and F, is left out, so its count can be short.", "Energies are from the valence-band top, and states are counted down to −12 eV, or −17 for Cs 5p and Tl 6s. A shell may have gaps between its marks, so its centre is a mean and needn't be a level. Weight in a distant band can pull a mark far out, and the centre too.", "The shares of the highest filled and the lowest empty state are means over any states that are degenerate with them. Those within 0.3 eV can differ, since a flatter band nearby can outweigh that state.", "The rest of the states lies in shells that aren't named, such as most elements' outer s, or in no orbital, as between the atoms. Most metals' empty p shells aren't projected on, so their neighbours' counts and shares take in part of that weight.", "The empty d shell of Cs isn't projected on, so the other atoms' shares take in part of that weight.", "The d shell of Yb is wide enough to take in part of the neighbours' states, so its weight in the filled states can be too high.", "These states are calculated without spin–orbit coupling, which would split Cs 5p, Tl 6p and Yb 4f.", "The remaining notes are on the crystal's structure and ground state.", "r²SCAN binds trivalent Yb too weakly, by about 0.6 eV for each Yb atom beyond its usual error, and divalent YbCl₂ by 0.4, in our tests against measurement. It also puts Yb's filled 4f levels too high, which narrows the gap of a compound of divalent Yb or closes it.", "Beside the open 4f shell of trivalent Ce, Eu or Yb, the gap in r²SCAN usually opens at the 4f levels, and was 4 to 8 times too narrow in our tests on five oxides.", "With spin–orbit coupling a gap in r²SCAN is usually too narrow, so it needn't be nearer the real one than the gap without.", "r²SCAN can choose the wrong magnetic order, or give one to a crystal that really has none."], "caution": "The crystal's structure or ground state is in some doubt; see the notes after the results.", "structure": {"cell": {"a": 9.581}, "sites": [["Cs", "8c", 0.25, 0.25, 0.25], ["Tl", "4a", 0, 0, 0], ["Yb", "4b", 0.5, 0.5, 0.5], ["F", "24e", 0.2772, 0, 0]], "relaxed_in": "r²SCAN", "starting_structure": "a guess, made by putting other elements into another crystal's structure, and relaxing or resizing it with learned potentials"}, "values": {"filled_shells": {"Cs 5p": {"electrons_per_atom": 5.9, "centre_eV": -7.2, "lower_mark_eV": -7.3, "upper_mark_eV": -6.8}, "Tl 6s": {"electrons_per_atom": 1.8, "centre_eV": -2.47, "lower_mark_eV": -5.2, "upper_mark_eV": -0.5}, "Tl 6p": {"electrons_per_atom": 0.5, "centre_eV": -4.22, "lower_mark_eV": -7.2, "upper_mark_eV": -2.9}, "Yb 5d": {"electrons_per_atom": 1.1, "centre_eV": -3.88, "lower_mark_eV": -6.4, "upper_mark_eV": -2.7}, "Yb 4f": {"electrons_per_atom": 13.0, "centre_eV": -1.28, "lower_mark_eV": -2.7, "upper_mark_eV": -0.3}, "F 2p": {"electrons_per_atom": 5.7, "centre_eV": -3.26, "lower_mark_eV": -4.2, "upper_mark_eV": -2.5}}, "shares_within_0.3_eV_of_the_valence_band_top_percent": {"Yb 4f": 86, "F 2p": 9, "Tl 6s": 3, "the rest": 1}, "shares_within_0.3_eV_of_the_conduction_band_bottom_percent": {"Yb 4f": 94, "F 2p": 5, "Tl 6s": 1, "the rest": 1}, "shares_of_the_highest_filled_state_percent": {"Yb 4f": 55, "F 2p": 25, "Tl 6s": 18, "the rest": 2}, "shares_of_the_lowest_empty_state_percent": {"Yb 4f": 96, "F 2p": 3, "the rest": 1}, "other_spins_edge_below_the_valence_band_top_eV": 0.29, "other_spins_edge_above_the_conduction_band_bottom_eV": 3.94, "top_and_bottom_have_opposite_spins": false}, "ground_state": {"method": "r²SCAN", "program": "our DFT code", "energy_above_hull_meV_per_atom": 9, "magnetic_order": "ferromagnetic", "kind_of_order_is_decided_in_this_method": false}, "notes_on_the_results": {"notes": ["The highest energy at which Cs 5p holds most of the states is −6.99 eV, and the next band begins 1.60 eV above that.", "The remaining notes are on the crystal's structure and ground state.", "The magnetic order is undecided, since the lowest states are too close to rank with confidence.", "A distortion to a lower symmetry strains the crystal by up to 0.4% and shifts atoms by up to 0.04 Å, which is averaged out in the structure that is given."]}, "run_times": {"this_property": ["Our DFT code, r²SCAN single point with density of states (10 atoms, 6×6×6 k-mesh, 12×12×12 k-mesh for the density of states, spin-polarised): 41 s on 16 vCPUs (Intel Xeon)."]}}